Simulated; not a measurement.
{"fragment": "H", "formula": "H", "covered_by": "N*, 6 in the cell, or 5.4 a nm²", "face": "CoSi₂(111)", "about": "Part of a network of reactions for the thermal atomic layer deposition of CoSi2 on itself. The slab was cut from the crystal at rev-vdW-DF2's lattice (a = 5.349 Å), and is 10.7 Å thick, with its lowest 50% of atoms held and Si outermost. In rev-vdW-DF2 it had the lowest surface energy of 18 endings of 9 low-index faces that aren't polar, each in its smallest cell, at chemical potentials midway between those of the film's equilibria with its two neighbouring solids. In rev-vdW-DF2's tests of this slab with Cl, CO and an adatom, a finer k-mesh than the energies' moved an energy of adsorption by up to 0.02 eV (1.6%), a wider cell (where the site was the same) by 0.01 eV (1.2%), and more held layers by 0.09 eV (7.5%), where the percentages are of those energies' mean size.", "method": "Plane-wave PAW DFT in our DFT code. rev-vdW-DF2 made the structures and vibrations, from starts that learned potentials proposed, and r²SCAN+rVV10, optB88-vdW and RPBE are single points on those structures. optB88-vdW is close kin to rev-vdW-DF2, so their agreement shows little. RPBE has no dispersion, so it binds large fragments too weakly, to the slab and to each other. A star marks what is adsorbed. Energies are electronic, with no zero-point energy unless they say so. PET-MAD ran with D3 dispersion. The slab is Co36Si72, with its lowest 54 atoms held, in a cell of 1.12 nm² by 27.5 Å, with a dipole correction. Its k-mesh is 2×2 shifted for structures and 3×3 shifted for energies, which are extrapolated from a Gaussian smearing of 0.2 eV. Each energy had a search for lower electronic states. rev-vdW-DF2's also tested for a magnet, and the other methods have spin only where it found one. In a bond or a structure the slab's atoms are marked (s) and the layer's (l), and z is from the slab's highest atom under the layer alone. Atoms count as bonded within 1.22 times the sum of their covalent radii plus 0.1 Å, and hollows of different stacking aren't told apart. Wavenumbers are with the slab held still, so by the reduced mass the stretch of a bond to one of its atoms is too low, by up to about half where that atom is much the lighter. The layer is held still too, so the stretch of a heavy atom's bond to one of its light atoms can be several times too low. The layer's copies are spectators, and whatever the equation names is added to them. Every structure has that same count, which stay whole on the slab but are arranged anew, and its energy is taken against the layer alone, as its own search arranged it, which needn't be the lowest way. What is added can squeeze the spectators into the rest of a small cell, which can cost more than on a wide face at this coverage. Only a metal atom that is added, bare or in a complex, may bond to spectators, and not if one of its ligands is their like. Any other bond to one counts as another species, and so as another step. Whether such a layer would form, or last at a process's temperature, isn't tested here.", "the_layer_alone_in_rev-vdW-DF2": {"copies_by_their_bonds": {"N to 1 Co and 2 Si": 4, "N to 2 Co and 2 Si": 1, "N to 1 Co and 3 Si": 1}, "copies_under_a_slab_atom": 1, "it_rebuilds_the_face": "It moves atoms of the slab by up to about 1.5 Å."}, "known_errors": ["Against 9 binding energies of H, O and small molecules on Ru, Rh and Ir, derived from measurements, the mean absolute error was 0.33 eV (29% of the mean size) in rev-vdW-DF2, 0.49 (43%) in r²SCAN+rVV10, 0.33 (29%) in optB88-vdW and 0.29 (25%) in RPBE. In rev-vdW-DF2, all of them were too strong. RPBE's error is mostly that of NH₃ and two alkanes, which it binds too weakly or not at all. In rev-vdW-DF2, 7 differences between them of over 0.2 eV (0.61 on average) were 25% off, and 100% had the right sign. So rev-vdW-DF2 missed our pass mark (0.2 eV and 25%, with differences under 50% off and 85% right in sign). Trends between faces are barely tested. No measured case had a halogen, a precursor or a large ligand, or was on Mo or a compound.", "That check is of clean faces. Among spectators only two values were checked, water's binding among O on Ru and CO's barrier to burning among O on Rh (with 0.44 of a layer, against the measured 0.5), and the mean absolute error was 0.18 eV (20% of the mean size) in rev-vdW-DF2, 0.33 (37%) in r²SCAN+rVV10, 0.18 (21%) in optB88-vdW and 0.27 (30%) in RPBE. These are too few for a pass.", "A lower arrangement may exist. A fragment that is no step's reactant has seldom had such a start.", "Of 161 random states and tops on covered faces, a search twice as long from another seed found one lower by over 0.1 eV for 29 (18%), by 1.12 eV at most, and only a higher one for 25. It found one for 1 of the 2 that had none.", "In 14 random cases with no spin in the narrower cells, VASP's r²SCAN+rVV10 gave the saddles' heights over their two ends within 0.008 eV of this program's on average (1.0% of their mean size), and 0.04 eV at worst."], "search": "The learned potential PET-MAD relaxed 121 starts, and then 64 changes to the lowest. Some were set aside, as one of the slab's atoms left its site (12 starts); it bonded to a spectator (4 starts). Another learned potential relaxed the lowest again. DFT relaxed 6 of the proposed structures. The given state is from one that was taken from the path of a step.", "reaction": "0.5 H2(g) → H*", "its_energy_eV": {"covered": {"rev-vdW-DF2": -0.21, "r²SCAN+rVV10": -0.38, "optB88-vdW": -0.16, "RPBE": -0.12, "range": "0.26 eV, 120% of their mean size (0.22 eV without RPBE)", "signs": "agree"}, "clean": {"rev-vdW-DF2": -0.35, "r²SCAN+rVV10": -0.5, "optB88-vdW": -0.31, "RPBE": -0.27}}, "rise_from_the_clean_face_eV": {"rev-vdW-DF2": 0.14, "r²SCAN+rVV10": 0.12, "optB88-vdW": 0.15, "RPBE": 0.15, "range": "0.03 eV, 21% of their mean size (0.03 eV without RPBE)", "signs": "agree"}, "in_rev-vdW-DF2": {"bonded": "H to 1 Co and 1 Si", "bonded_on_the_clean_face": "H to 1 Co and 1 Si", "bonds_to_the_slab_Å": {"H1–Co(s)": [1.6], "H1–Si(s)": [1.74]}, "bader_charge_e": -0.38, "work_function_eV": {"the_layer_alone": 5.05, "with_it": 5.0}, "wavenumbers_cm-1": "469 849 1529", "to_the_nearest_spectators_Å": ["H1–N(l) 4.07", "H1–N(l) 4.12", "H1–N(l) 4.37"], "structure_Å": "H1 0.00 0.00 -0.11; Co(s) -0.61 0.36 -1.55; Si(s) 1.22 -0.82 -1.03; N(l) -1.76 -3.66 0.10; N(l) 3.96 1.09 0.12; N(l) 2.48 3.59 0.19"}, "doubts": ["Some of these results are doubtful; see the notes after them."], "notes_on_the_results": {"doubts": ["H*, with the layer, moves an atom of the slab by about 1.73 Å, so it doesn't simply lie on the face as that was cut.", "The layer itself may not last. In rev-vdW-DF2 a structure of it in which one of the slab's atoms left its site lay 0.71 eV lower, and was set aside."]}, "run_times": ["a search for a fragment's layers with the learned potential PET-MAD (126 atoms): 3,873 s on 16 vCPUs (AMD EPYC).", "anneals by molecular dynamics, and relaxations with a learned potential, and not DFT (114 atoms): 159 s on one shared H100.", "relaxations with a learned potential, and not DFT, 2 runs (114 to 115 atoms): 2 to 3 s each on one shared H100.", "rev-vdW-DF2 relaxation of a slab in our DFT code, 11 runs (114 to 115 atoms): 78 to 273 s each on 16 vCPUs (AMD EPYC, Intel Xeon).", "rev-vdW-DF2 single point on a slab in our DFT code, with a search for lower electronic states, 6 runs (114 to 115 atoms): 56 to 1,135 s each on 16 vCPUs (AMD EPYC, Intel Xeon).", "a search for a fragment's poses with the learned potential PET-MAD (109 atoms): 80 s on 16 vCPUs (Intel Xeon).", "a search for a fragment's poses among spectators with the learned potential PET-MAD (115 atoms): 566 s on 16 vCPUs (AMD EPYC).", "r²SCAN+rVV10 single point on a slab in our DFT code, with a search for lower electronic states, 3 runs (114 to 115 atoms): 145 to 552 s each on 16 vCPUs (AMD EPYC, Intel Xeon).", "optB88-vdW single point on a slab in our DFT code, with a search for lower electronic states, 3 runs (114 to 115 atoms): 48 to 136 s each on 16 vCPUs (AMD EPYC, Intel Xeon).", "RPBE single point on a slab in our DFT code, with a search for lower electronic states, 3 runs (114 to 115 atoms): 69 to 108 s each on 16 vCPUs (Intel Xeon).", "rev-vdW-DF2 force constants of an adsorbate by finite differences in our DFT code (115 atoms): 90 s on 16 vCPUs (AMD EPYC)."]}